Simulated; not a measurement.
{"formula": "Cu8Fe2O5(PO4)4", "space_group": "C2/m", "property": "magnetic ground state among collinear orders", "method": {"name": "r²SCAN+U (U = 3 eV on Cu and 2.5 eV on Fe)", "program": "dft", "known_error": "On oxides and halides with a U in our tests, it told rightly whether a magnet has a net moment or is an antiferromagnet in 158 of 184, missed measured ordered moments by 0.3 μB on average, and gave an order to 10 of 11 that really have none. Its competing phases and elements may have used one too. Put on one zero, their energies agreed within 0.13 meV per atom in nine of ten, but about one magnetic run in fifty ended in another state."}, "notes": ["The moments are spins alone, and a site's is that within a sphere whose radius is about 0.4 of its atom's shortest bond.", "A label such as Cu1 counts that element's sites, in the structure's order.", "In our tests on ten oxides and oxychlorides of divalent Cu, the gap in r²SCAN with a U missed measured ones by 0.4 eV on average, and was from 1.0 too narrow to 0.4 too wide.", "Where Cu is beyond divalent, the gap and the moments can be false: r²SCAN with a U gave both to LaCuO₃, whose films are paramagnetic metals (Wang et al., arXiv:2504.07369, 2025)."], "caution": "Some of these results are doubtful; see the notes after them.", "values": {"magnetic_order": "antiferromagnetic", "kind_of_order_is_decided_in_this_method": true, "net_moment_μB_per_formula_unit": 0.0, "site_moments_μB": {"Cu1": [0.69, -0.69], "Cu2": [0.67, -0.67], "Cu3": [0.73, -0.73], "Fe": [4.01, -4.01], "O2": [0.21, -0.21], "O3": [0.12, -0.12], "O4": [0.07, -0.07], "O5": [0.04, -0.04], "O6": [0.12, -0.12], "O7": [0.08, -0.08], "O9": [0.05, -0.05]}, "list_of_orders": [{"order": "the ground state's order (spins opposed in half of the Cu1–Cu2 pairs at 2.80 Å, none of the Cu3–Cu3 pairs at 2.93 Å, all of the Cu2–Cu2 pairs at 3.91 Å, all of the Cu1–Cu1 pairs at 4.01 Å and all of the Cu3–Fe pairs at 4.83 Å)", "energy_meV_per_magnetic_atom": -37}, {"order": "spins opposed in half of the Cu1–Cu2 pairs at 2.80 Å, half of the Cu3–Cu3 pairs at 2.93 Å, all of the Cu2–Cu2 pairs at 3.91 Å, all of the Cu1–Cu1 pairs at 4.01 Å and half of the Cu3–Fe pairs at 4.83 Å", "energy_meV_per_magnetic_atom": -33}, {"order": "spins opposed in half of the Cu1–Cu2 pairs at 2.80 Å, all of the Cu3–Cu3 pairs at 2.93 Å, all of the Cu2–Cu2 pairs at 3.91 Å, all of the Cu1–Cu1 pairs at 4.01 Å and all of the Cu3–Fe pairs at 4.83 Å", "energy_meV_per_magnetic_atom": -29}, {"order": "Cu opposed to Fe (spins opposed in none of the Cu1–Cu2 pairs at 2.80 Å, none of the Cu3–Cu3 pairs at 2.93 Å, none of the Cu2–Cu2 pairs at 3.91 Å, none of the Cu1–Cu1 pairs at 4.01 Å and all of the Cu3–Fe pairs at 4.83 Å)", "energy_meV_per_magnetic_atom": -17.5}, {"order": "parallel spins", "energy_meV_per_magnetic_atom": 0}]}, "structure": {"cell": {"a": 15.983, "b": 5.965, "c": 9.584, "beta": 114.37}, "sites": [["Cu", "4i", 0.0306, 0, 0.817], ["Cu", "4i", 0.1301, 0, 0.1334], ["Cu", "8j", 0.1144, 0.2446, 0.4464], ["Fe", "4e", 0.25, 0.25, 0], ["P", "4i", 0.2701, 0, 0.7222], ["P", "4i", 0.4173, 0, 0.2922], ["O", "2a", 0, 0, 0], ["O", "4i", 0.1013, 0, 0.3071], ["O", "4i", 0.1603, 0, 0.9491], ["O", "4i", 0.1696, 0, 0.6011], ["O", "4i", 0.3393, 0, 0.6511], ["O", "4i", 0.3401, 0, 0.1251], ["O", "4i", 0.3741, 0, 0.4121], ["O", "8j", 0.0266, 0.2862, 0.6854], ["O", "8j", 0.2163, 0.2897, 0.1777]], "relaxed_in": "r²SCAN+U (U = 3 eV on Cu and 2.5 eV on Fe)", "starting_structure": "a calculated one from the Materials Project"}, "ground_state": {"method": "r²SCAN+U", "program": "dft", "energy_above_hull_meV_per_atom": 16}, "notes_on_the_results": {"notes": ["By their coarse meshes of k-points, the list's energies can be several meV off.", "Spins are parallel out to 2.78 Å, and opposed in all of the Cu1–Cu2 pairs at 2.80 Å and in none of the Cu3–Cu3 pairs at 2.92 Å. The pairs that O bridges at over 140° are Cu–O–Cu at 3.88 Å (180°) and 4.01 Å (180°), all opposed.", "This is the lowest state found from 21 collinear starts. The list's distances and energies, per Cu or Fe atom, are from rougher runs with fewer k-points, on the structure relaxed from parallel spins. With the two compared states relaxed and with the full k-points, this state lies 38 meV per Cu or Fe atom below parallel spins. The list leaves out further states, from −29 up.", "The electrons with a U may settle in several states, and this is the lowest that a search found in this cell."]}}